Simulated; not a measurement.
{"material": "amorphous SiO₂/largely crystalline HfO₂ with an oxide layer of 75% Ag and 25% Mo", "family": "dipole layers between amorphous silica and largely crystalline hafnia", "design": {"dopant": "Mo", "codopant": "Ag", "share": 75}, "added_cations_1e14_per_cm2": {"Ag": 5.44, "Mo": 1.81}, "method": "Learned potentials made this structure. NEP89 quenched the two films, and PET-MAD relaxed them, and then, with every mass set to 25 u, melted the middle of the stack at 5000 K, held it at 3200 K for 4.5 ps, cooled it to 1400 K in 9 ps and then to 100 K, and relaxed it. r²SCAN at 500 eV (PAW, Γ point, dipole correction) then relaxed it for up to 12 steps, towards 0.12 eV/Å. Atoms tagged 0 stayed where the potentials put them, and those tagged 2 moved as one body. The undoped stacks' and crystalline oxides' values were calculated beforehand in the DFT code, with the same PAW files. A threshold shift is the vacuum step of a blank, which is the same stack with a layer of HfO₂, less this stack's.", "check_against_measurements": "This method missed its check: for six elements, differences between mean shifts were 0.32 V off, where 0.25 was allowed and predicting no change gives 0.44. That supports a large change's direction, and not its size. The other quantities are unchecked. No measured shift was compared for Ag. No measured shift was compared for Mo.", "limits": "There is no silicon channel, gate metal or fixed charge, and the layer was put at the interface by hand. The potentials have no explicit long-range electrostatics. PET-MAD's energies favour large dipoles more than r²SCAN's do, so it probably exaggerates differences between layers. The slab's free faces can set its gap. The melt's height is fixed by an assumed volume for each oxide, which the added thickness mostly repeats.", "note": "This is one small glass. Its step scatters from glass to glass by 0.6 to 1.2 V, depending on the layer, so only the mean of many is a prediction. A state's shares are as the DFT code divides it among the atoms, and another division would give other shares.", "zero_of_the_shifts": "The blank only adds HfO₂ to HfO₂, which should shift nothing, yet its vacuum step lies 0.26 ± 0.05 V from that of the stack with no layer, for an unknown cause. So the zero of these shifts is unsure by about that much, and those from the blank were mostly more negative than the measured ones.", "threshold_shift_of_all_cells_V": {"mean": -0.892, "standard_error": 0.084, "cells": 124, "mean_from_the_stack_with_no_layer": -0.617}, "r2SCAN": {"vacuum_step_hafnia_less_silica_eV": -0.786, "slab_gap_eV": 2.108, "highest_filled_state_shares": {"O": 0.4, "Si": 0.02, "Hf": 0.0, "Ag": 0.57, "Mo": 0.01}, "lowest_empty_state_shares": {"O": 0.35, "Si": 0.01, "Hf": 0.03, "Ag": 0.14, "Mo": 0.48}, "threshold_shift_V": -0.602, "largest_force_left_eV_per_angstrom": 0.336, "dopants": {"Ag": {"effective_coordination_number": 3.37, "oxygen_bond_angstrom": 2.314, "share_of_its_oxygens_on_Si": 0.35, "share_of_its_oxygens_on_Hf": 0.41}, "Mo": {"effective_coordination_number": 3.93, "oxygen_bond_angstrom": 1.795, "share_of_its_oxygens_on_Si": 0.12, "share_of_its_oxygens_on_Hf": 0.25}}, "Si_O_Si_bridges": 45, "oxygens_on_one_Si": 5, "O_O_bonds": 0}, "structure_from_the_learned_potentials": {"cell_angstrom": [10.5, 10.5, 29.0], "elements": "O O O Si O O Si Si O O O O O O Si O O Si Si O O O Si O O Si Si Si Si O O O Si Si O O O O O O O O O Si O Si O O O O O O Si Si Si O Si O Si O Si O O Si O Si Si O O O O O O O Hf O O O Hf O O O Hf O O O O Hf Hf Hf O Hf Hf Hf O Hf Hf O Hf O Hf Hf O O O Hf Hf O O O O O Hf O O O Hf O O O Hf Hf O Hf O Hf Hf O O O O O O O O O Hf O O O O O O O Ag O O O O O Ag Ag Ag O Ag O Ag O O Mo Mo", "tags": "00101011101100111000011000001111010101111000110011001100011111110000110021212221121112122211212111211121221221111212221222212111111222112222121211111111111111111", "positions_angstrom": [[1.993, 1.491, 8.827], [4.124, 2.274, 7.43], [1.655, 9.642, 12.133], [9.264, 4.665, 5.906], [8.804, 9.196, 10.11], [5.684, 2.677, 5.398], [4.869, 10.088, 9.439], [2.732, 2.901, 11.379], [7.849, 1.073, 10.1], [8.797, 4.752, 7.46], [7.326, 8.051, 11.898], [1.036, 5.77, 9.696], [2.145, 7.383, 7.89], [10.11, 0.345, 8.582], [6.425, 5.071, 10.647], [9.901, 8.314, 12.292], [3.273, 3.283, 9.868], [0.971, 0.713, 7.819], [4.201, 2.12, 5.824], [4.209, 0.537, 5.462], [8.827, 8.846, 5.915], [1.594, 1.784, 11.796], [8.647, 10.477, 9.163], [0.707, 1.694, 6.537], [6.186, 9.282, 5.895], [2.077, 8.446, 6.657], [9.853, 7.606, 6.225], [4.667, 9.713, 6.283], [5.372, 2.94, 12.671], [2.84, 0.647, 14.006], [7.893, 5.151, 11.332], [6.601, 4.562, 9.109], [0.854, 7.152, 8.855], [9.023, 4.001, 11.178], [7.365, 2.613, 7.529], [5.631, 4.037, 11.544], [4.688, 10.034, 7.871], [4.311, 0.694, 10.323], [1.501, 6.87, 12.07], [0.863, 8.314, 10.002], [6.746, 6.748, 14.325], [10.065, 7.369, 7.851], [2.804, 2.816, 5.251], [7.881, 3.848, 8.447], [5.62, 8.852, 10.059], [7.859, 1.356, 11.73], [1.689, 9.894, 7.262], [1.978, 3.761, 7.528], [10.33, 4.726, 11.728], [5.656, 6.45, 10.61], [3.549, 8.567, 5.982], [7.71, 10.076, 7.918], [1.652, 0.583, 12.956], [1.201, 5.454, 11.307], [2.926, 2.761, 8.397], [8.186, 3.61, 5.232], [1.425, 3.113, 6.143], [4.826, 8.022, 12.61], [8.576, 9.007, 11.699], [8.369, 10.471, 12.386], [5.8, 7.854, 11.386], [8.786, 2.646, 12.041], [6.435, 1.705, 12.432], [0.891, 8.33, 11.631], [9.304, 6.249, 5.489], [7.235, 2.443, 5.907], [7.643, 9.903, 6.308], [7.726, 0.898, 5.616], [8.961, 3.513, 9.625], [2.314, 4.42, 11.814], [0.268, 4.088, 5.572], [0.856, 7.983, 5.674], [8.393, 4.907, 23.715], [6.711, 2.822, 18.732], [1.849, 3.154, 23.339], [9.175, 1.442, 20.004], [8.391, 1.408, 23.711], [0.378, 10.156, 21.954], [9.764, 8.405, 22.24], [1.79, 1.384, 19.492], [9.682, 8.414, 20.099], [0.376, 3.157, 21.952], [0.374, 8.282, 17.949], [4.931, 1.634, 16.335], [7.285, 5.193, 19.253], [3.101, 10.162, 21.756], [4.08, 3.171, 18.165], [1.85, 10.156, 23.341], [1.85, 6.654, 23.335], [7.101, 6.655, 23.343], [9.684, 9.936, 17.97], [5.509, 4.732, 18.566], [4.516, 8.407, 22.237], [2.75, 3.105, 19.706], [3.144, 8.407, 23.707], [2.869, 10.227, 19.706], [5.541, 8.541, 18.446], [4.254, 8.458, 20.118], [7.097, 3.155, 23.34], [6.687, 10.433, 18.621], [5.343, 1.39, 18.282], [8.617, 3.323, 19.406], [0.701, 1.406, 23.767], [1.786, 8.552, 19.399], [3.144, 4.905, 23.706], [9.764, 1.406, 22.24], [8.489, 10.064, 19.515], [5.953, 8.409, 23.768], [5.626, 3.154, 21.949], [9.653, 3.748, 17.749], [4.332, 1.374, 20.097], [8.806, 0.751, 15.769], [4.215, 3.452, 15.887], [3.102, 6.657, 21.751], [5.62, 4.644, 16.586], [5.628, 6.657, 21.953], [4.511, 1.405, 22.24], [0.703, 4.908, 23.765], [6.013, 8.188, 16.564], [8.352, 10.156, 21.756], [7.099, 10.156, 23.34], [9.762, 4.906, 22.24], [8.394, 8.406, 23.713], [0.77, 4.998, 17.135], [0.703, 8.403, 23.766], [2.911, 6.614, 19.448], [8.614, 6.642, 19.655], [0.916, 1.44, 16.524], [1.82, 6.75, 17.676], [0.27, 0.565, 13.871], [4.195, 4.855, 20.151], [8.35, 6.656, 21.757], [0.378, 6.655, 21.946], [5.952, 4.905, 23.764], [1.789, 4.762, 19.2], [9.626, 4.906, 20.202], [4.515, 4.905, 22.235], [5.95, 1.405, 23.766], [3.097, 3.151, 21.752], [3.143, 1.407, 23.715], [9.705, 6.684, 17.974], [8.348, 3.159, 21.756], [7.23, 8.12, 19.396], [5.63, 10.157, 21.947], [4.455, 10.346, 12.547], [5.86, 9.664, 14.352], [0.06, 5.677, 15.446], [5.295, 3.447, 14.174], [2.372, 4.138, 16.223], [4.087, 10.104, 18.066], [1.929, 6.592, 14.736], [6.762, 1.026, 15.222], [8.755, 6.325, 14.695], [0.672, 9.081, 16.067], [3.309, 10.065, 15.849], [3.849, 7.503, 15.016], [7.902, 4.343, 16.39], [3.917, 2.402, 12.316], [4.614, 6.621, 18.363], [5.535, 7.971, 14.763], [10.477, 0.296, 15.704]]}, "structure_after_r2SCAN": {"cell_angstrom": [10.5, 10.5, 29.0], "elements": "O O O Si O O Si Si O O O O O O Si O O Si Si O O O Si O O Si Si Si Si O O O Si Si O O O O O O O O O Si O Si O O O O O O Si Si Si O Si O Si O Si O O Si O Si Si O O O O O O O Hf O O O Hf O O O Hf O O O O Hf Hf Hf O Hf Hf Hf O Hf Hf O Hf O Hf Hf O O O Hf Hf O O O O O Hf O O O Hf O O O Hf Hf O Hf O Hf Hf O O O O O O O O O Hf O O O O O O O Ag O O O O O Ag Ag Ag O Ag O Ag O O Mo Mo", "tags": "00101011101100111000011000001111010101111000110011001100011111110000110021212221121112122211212111211121221221111212221222212111111222112222121211111111111111111", "positions_angstrom": [[1.993, 1.491, 8.827], [4.124, 2.274, 7.43], [1.565, 9.631, 12.159], [9.264, 4.665, 5.906], [8.8, 9.162, 10.07], [5.684, 2.677, 5.398], [4.841, 10.058, 9.442], [2.735, 2.902, 11.388], [7.862, 1.055, 10.097], [8.797, 4.752, 7.46], [7.246, 8.052, 11.78], [1.008, 5.768, 9.696], [2.145, 7.383, 7.89], [10.11, 0.345, 8.582], [6.413, 5.028, 10.593], [9.837, 8.224, 12.24], [3.265, 3.281, 9.87], [0.971, 0.713, 7.819], [4.201, 2.12, 5.824], [4.209, 0.537, 5.462], [8.827, 8.846, 5.915], [1.617, 1.765, 11.79], [8.653, 10.466, 9.158], [0.707, 1.694, 6.537], [6.186, 9.282, 5.895], [2.077, 8.446, 6.657], [9.853, 7.606, 6.225], [4.667, 9.713, 6.283], [5.441, 2.905, 12.549], [2.906, 0.61, 13.933], [7.85, 5.148, 11.34], [6.642, 4.686, 9.023], [0.854, 7.152, 8.855], [8.983, 4.0, 11.199], [7.365, 2.613, 7.529], [5.746, 3.765, 11.25], [4.688, 10.034, 7.871], [4.471, 0.758, 10.306], [1.483, 6.868, 12.064], [0.874, 8.318, 9.995], [6.896, 6.73, 14.23], [10.065, 7.369, 7.851], [2.804, 2.816, 5.251], [7.881, 3.848, 8.447], [5.389, 8.705, 10.037], [7.871, 1.319, 11.725], [1.689, 9.894, 7.262], [1.978, 3.761, 7.528], [10.294, 4.73, 11.729], [5.526, 6.322, 10.732], [3.549, 8.567, 5.982], [7.71, 10.076, 7.918], [1.655, 0.576, 12.97], [1.171, 5.45, 11.307], [2.926, 2.761, 8.397], [8.186, 3.61, 5.232], [1.425, 3.113, 6.143], [4.793, 7.998, 12.672], [8.536, 8.962, 11.652], [8.413, 10.431, 12.351], [5.695, 7.783, 11.399], [8.754, 2.638, 12.059], [6.44, 1.602, 12.442], [0.843, 8.315, 11.625], [9.304, 6.249, 5.489], [7.235, 2.443, 5.907], [7.643, 9.903, 6.308], [7.726, 0.898, 5.616], [8.924, 3.502, 9.645], [2.282, 4.415, 11.802], [0.268, 4.088, 5.572], [0.856, 7.983, 5.674], [8.74, 5.126, 23.515], [7.055, 3.031, 18.494], [2.196, 3.374, 23.139], [9.504, 1.652, 19.817], [8.738, 1.627, 23.511], [0.724, 10.375, 21.754], [10.111, 8.624, 22.04], [2.151, 1.594, 19.294], [10.038, 8.648, 19.862], [0.722, 3.376, 21.752], [0.691, 8.475, 17.809], [5.272, 1.816, 16.113], [7.62, 5.409, 19.015], [3.447, 10.382, 21.556], [4.421, 3.37, 17.956], [2.196, 10.375, 23.141], [2.197, 6.873, 23.135], [7.447, 6.874, 23.143], [9.95, 10.191, 17.718], [5.848, 4.953, 18.325], [4.863, 8.626, 22.038], [3.11, 3.321, 19.509], [3.491, 8.627, 23.507], [3.229, 10.447, 19.511], [5.896, 8.759, 18.295], [4.608, 8.672, 19.94], [7.443, 3.374, 23.14], [7.032, 10.65, 18.433], [5.679, 1.602, 18.053], [8.944, 3.544, 19.21], [1.048, 1.626, 23.567], [2.149, 8.781, 19.217], [3.491, 5.124, 23.506], [10.11, 1.625, 22.04], [8.8, 10.291, 19.337], [6.299, 8.628, 23.568], [5.972, 3.374, 21.75], [10.015, 3.914, 17.603], [4.692, 1.59, 19.897], [9.073, 1.402, 15.888], [4.512, 3.629, 15.711], [3.449, 6.876, 21.552], [5.936, 4.812, 16.366], [5.975, 6.876, 21.753], [4.858, 1.624, 22.04], [1.05, 5.127, 23.565], [6.467, 8.304, 16.457], [8.698, 10.375, 21.556], [7.446, 10.375, 23.14], [10.108, 5.125, 22.04], [8.741, 8.625, 23.513], [1.069, 5.183, 16.953], [1.05, 8.622, 23.566], [3.245, 6.82, 19.252], [8.925, 6.848, 19.45], [1.296, 1.62, 16.44], [2.104, 6.956, 17.52], [0.314, 0.654, 13.94], [4.555, 5.054, 19.947], [8.697, 6.875, 21.557], [0.725, 6.874, 21.746], [6.298, 5.125, 23.564], [2.139, 4.974, 19.04], [9.949, 5.137, 20.01], [4.862, 5.124, 22.036], [6.297, 1.624, 23.566], [3.444, 3.37, 21.553], [3.489, 1.626, 23.516], [9.996, 6.907, 17.773], [8.694, 3.378, 21.556], [7.56, 8.366, 19.292], [5.977, 10.376, 21.747], [4.512, 10.322, 12.534], [6.17, 9.654, 14.185], [0.317, 5.794, 15.275], [5.508, 3.64, 13.947], [2.676, 4.338, 16.066], [4.455, 10.302, 17.879], [2.168, 6.855, 14.599], [7.145, 0.927, 15.058], [8.897, 6.265, 14.666], [0.937, 9.315, 15.973], [3.463, 9.996, 15.745], [4.114, 7.634, 15.154], [8.227, 3.868, 15.995], [3.926, 2.466, 12.352], [4.937, 6.839, 18.174], [5.797, 8.015, 14.738], [10.638, 0.566, 15.824]]}, "run_times": ["melt and quench of 2 cells with the learned potential PET-MAD, 64 runs (161 atoms): 1,907 to 6,423 s each on 4 vCPUs (AMD EPYC, Intel Xeon).", "r²SCAN relaxation, 124 runs (161 atoms): 119 to 1,151 s each on 16 vCPUs (AMD EPYC, Intel Xeon).", "HSE06 single point, 4 runs (161 atoms): 482 to 932 s each on 16 vCPUs (AMD EPYC, Intel Xeon)."]}